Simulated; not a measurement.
{"formula": "Zr8C3ON3", "space_group": "R-3m", "property": "plasma frequency and Fermi velocity", "method": {"name": "r²SCAN", "program": "The DFT code and BoltzTraP2 26.3.1", "known_error": "In our tests on 28 metals, its plasma frequencies missed the measured ones by 13% in the median and were mostly too high, most of all in the magnets Fe and FeSn, at 1.7 and 2.6 times the measured."}, "notes": ["BoltzTraP2 interpolated the bands from 2045 irreducible k-points. The sums over the Fermi surface are at 300 K, without spin–orbit coupling. The plasma frequency is Drude's, unscreened. All electrons are taken to have one mean free path λ, which isn't calculated. Correlations that make electrons heavier are left out."], "structure": {"cell": {"a": 6.571, "c": 16.005}, "sites": [["Zr", "6c", 0, 0, 0.2491], ["Zr", "18h", 0.166, 0.834, 0.5824], ["C", "9d", 0.5, 0, 0.5], ["O", "3b", 0, 0, 0.5], ["N", "9e", 0.5, 0, 0]], "relaxed_in": "r²SCAN", "starting_structure": "a calculated one from the Alexandria database"}, "values": {"plasma_frequency_eV": 4.17, "rms_fermi_velocity_1e5_m_per_s": 4.14, "resistivity_times_mean_free_path_1e-16_ohm_m2": 13.0, "lowest_plasma_frequency_eV": 3.66, "highest_plasma_frequency_eV": 4.41, "resistivity_times_mean_free_path_along_best_axis_1e-16_ohm_m2": 11.7, "resistivity_times_mean_free_path_along_worst_axis_1e-16_ohm_m2": 16.6}, "ground_state": {"method": "r²SCAN", "program": "dft", "energy_above_hull_meV_per_atom": 86, "magnetic_order": "none"}, "notes_on_the_results": {"notes": ["The plasma frequency is 4.41 eV in the ab plane and 3.66 along c, with a root mean square of 4.17. On their own k-mesh, these sums have 0.52 states per eV and atom at the Fermi level.", "The resistivity times λ is 11.7 × 10⁻¹⁶ Ω m² in the ab plane and 16.6 along c, with a harmonic mean of 13.0."]}, "run_times": {"this_property": ["r²SCAN single point with band energies, 10 runs (15 atoms, 6×6×6 k-mesh): from 6 s (bands at 44 k-points) to 42 s (bands at 320 k-points) on 16 vCPUs, summing to 3.2 min.", "BoltzTraP2, band interpolation and Boltzmann transport, 5 runs (15 atoms): from 3 s (4 bands, 44 irreducible k-points) to 25 s (5 bands, 2,045 irreducible k-points) on 4 vCPUs (AMD EPYC), summing to 44 s.", "Together these used 55 vCPU-minutes."]}}